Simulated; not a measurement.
{"molecule": "Co(acac)2", "what": "The cross section and rate for the ionisation of bis(acetylacetonato)cobalt by electrons, with its polarisability, in the gas", "formula": "C10H14CoO4", "ligands": {"acac": "acetylacetonato"}, "about": "Each species is calculated as one molecule in vacuum, in its lowest form found. Molecules are chosen to fill series, and some have never been made.", "series": ["The ions of M(acac)2, in the gas", "The ions of CoX2, in the gas", "The ions of Co(acac)ₙ, in the gas"], "method": {"structure": "The lowest form found of the neutral, a quartet, from starts that the learned potential OrbMol-v2 proposed. It was relaxed in ωB97X-D3(BJ), in PySCF.", "cross_section": "The binary-encounter-Bethe (BEB) model of Kim and Rudd (Phys. Rev. A 50, 3954), a formula with no fitted constant, on the binding and kinetic energies of Hartree–Fock orbitals from PySCF 2.15.1. Those are in def2-TZVP. The level with the largest share (94%) of the orbital that ωB97X-D3(BJ)'s ion lacks is moved to ωB97M-V's vertical ionisation energy, as is any that lies above that, and the others keep Hartree–Fock's energies, which are often too deep. The rates depend strongly on those levels, so they're rougher than the peak. It's the total over all the ions that a collision gives, but leaves out excitation followed by autoionisation. Orbitals of like energies are listed together. Atoms beyond Ne have that basis uncontracted, and SBKJC core potentials, after Huo and Kim (Chem. Phys. Lett. 319, 576). Ionisation from those cores is left out.", "on_G₀W₀'s_levels": "The same sum, on ωB97X-D3(BJ)'s orbitals in that basis, with their binding energies from PySCF's G₀W₀ (density-fitted, by analytic continuation), and with no level moved. Each estimates a band of the photoelectron spectrum, without spin–orbit coupling, though beyond about 20 eV a real band often breaks up into satellites. Levels that DFT puts deeper than 40 eV only keep DFT's energies, and are marked so. A level's make-up is Löwdin's, in the free atoms' orbitals. Each spin has levels of its own, which only roughly stand for the ion's multiplets.", "dipole_and_polarisability": "ωB97M-V without its VV10 term, in PySCF, with all electrons in x2c-TZVPPall and diffuse functions. The polarisability is the electronic part alone, from the dipole in small static fields."}, "checks_against_measurements": ["On 1 measured peak cross section of a transition metal's compound, BEB on Hartree–Fock's levels is off by 0.30 Å² (2.0%), but that is too few to judge. BEB on G₀W₀'s levels is off by 9.7%.", "The rates, and the cross sections away from the peak, aren't checked.", "On 23 measured first photoelectron bands of transition metals' compounds (mostly closed shells), G₀W₀ is off by a mean of 0.25 eV (2.6%) and at most 0.7 eV, which passes the limit of 5% that was set beforehand. Their deeper levels aren't checked.", "On 16 measured polarisabilities (of hydrides, halides, three metallocenes and OsO4), ωB97M-V is off by a mean of 0.31 Å³ (3.6%), which passes the limit of 6% that was set beforehand, as do its trends. It had no case like this one, so this counts as unchecked."], "doubts": ["Some of these results are doubtful; see the notes after them."], "vertical_ionisation_energy_eV": {"ωB97M-V": 8.32, "PBE0-D3(BJ)": 7.98, "r²SCAN-D4": 7.51, "B2GP-PLYP-D3(BJ)": 8.45}, "Hartree–Fock_orbitals_[binding_eV,kinetic_eV,electrons]": [[9.0, 38.5, 4, "moved to the ionisation energy"], [11.1, 74.1, 2], [11.6, 59.4, 2], [12.0, 123.0, 1], [12.4, 138.4, 1], [12.7, 58.1, 2], [12.7, 72.3, 1], [13.4, 71.0, 1], [13.5, 49.2, 2], [14.0, 49.2, 2], [14.1, 40.7, 2], [14.2, 129.8, 1], [14.6, 38.2, 2], [14.7, 33.4, 2], [14.7, 68.8, 1], [14.7, 107.2, 1], [15.2, 29.1, 2], [15.2, 33.2, 2], [15.2, 44.3, 3], [15.8, 54.8, 1], [16.0, 30.0, 2], [16.2, 42.5, 1], [16.2, 48.4, 4], [16.4, 55.5, 2], [16.4, 162.1, 1], [16.6, 31.3, 2], [17.2, 96.4, 2], [17.3, 167.1, 2], [17.9, 36.9, 2], [18.1, 43.0, 1], [18.4, 49.7, 2], [18.4, 72.4, 1], [19.6, 53.9, 1], [19.7, 120.7, 2], [20.2, 51.2, 2], [20.5, 94.6, 1], [21.8, 46.9, 2], [21.9, 52.9, 2], [25.9, 37.6, 4], [27.5, 40.2, 4], [28.8, 44.5, 4], [37.3, 70.1, 8], [75.6, 113.6, 3], [85.7, 116.2, 3], [119.6, 59.9, 1], [128.1, 60.8, 1], [306.5, 435.9, 20], [558.9, 794.4, 8]], "BEB_cross_section_Å²": {"10 eV": 0.621, "12 eV": 1.41, "15 eV": 3.17, "20 eV": 8.52, "30 eV": 17.7, "50 eV": 26.5, "70 eV": 29.2, "100 eV": 29.4, "200 eV": 24.8, "500 eV": 15.3, "1000 eV": 9.51}, "its_peak": {"eV": 87, "Å²": 29.6}, "BEB_rate_coefficient_for_Maxwellian_electrons_m³_per_s": {"kT = 2 eV": {"value": 8e-16, "with_the_methods'_highest_and_lowest_ionisation_energies": [7.4e-16, 1.3e-15]}, "kT = 3 eV": {"value": 5.4e-15, "with_the_methods'_highest_and_lowest_ionisation_energies": [5.2e-15, 7.2e-15]}, "kT = 5 eV": {"value": 3.3e-14, "with_the_methods'_highest_and_lowest_ionisation_energies": [3.2e-14, 3.9e-14]}, "kT = 10 eV": {"value": 1.8e-13, "with_the_methods'_highest_and_lowest_ionisation_energies": [1.8e-13, 1.9e-13]}}, "on_G₀W₀'s_levels": {"G₀W₀_levels_[binding_eV,kinetic_eV,electrons,make-up]": [[8.5, 64.0, 2, "50% C 2p, 40% O 2p"], [8.7, 42.4, 2, "61% C 2p, 34% O 2p"], [8.7, 179.6, 1, "71% Co 3d, 22% O 2p"], [9.0, 190.5, 1, "83% Co 3d"], [9.3, 85.4, 2, "54% O 2p, 29% C 2p"], [10.1, 65.9, 2, "60% O 2p, 30% C 2p"], [10.2, 133.6, 1, "46% O 2p, 38% Co 3d"], [10.8, 75.5, 1, "66% O 2p"], [10.9, 60.1, 1, "73% O 2p"], [10.9, 163.6, 1, "60% Co 3d, 22% O 2p"], [11.5, 87.5, 1, "46% O 2p, 25% Co 3d"], [11.8, 166.3, 1, "57% Co 3d, 23% O 2p"], [12.0, 119.7, 2, "38% Co 3d, 35% C 2p"], [12.2, 49.9, 2, "58% O 2p, 29% C 2p"], [12.2, 138.3, 1, "56% Co 3d, 20% O 2p"], [12.6, 63.7, 1, "47% O 2p, 25% C 2p"], [13.0, 39.3, 2, "43% C 2p, 33% O 2p"], [13.0, 97.5, 1, "35% Co 3d, 30% O 2p"], [13.2, 45.6, 2, "47% C 2p, 24% H 1s"], [13.6, 35.6, 2, "57% C 2p, 31% H 1s"], [13.7, 47.1, 1, "46% C 2p, 27% O 2p"], [13.8, 76.4, 2, "37% C 2p, 25% H 1s"], [14.1, 39.5, 2, "50% C 2p, 26% H 1s"], [14.1, 79.3, 1, "40% C 2p, 23% Co 3d"], [14.2, 33.6, 3, "54% C 2p, 32% H 1s"], [14.3, 29.9, 1, "56% C 2p, 36% H 1s"], [14.5, 46.7, 4, "50% C 2p, 36% O 2p"], [14.9, 37.4, 1, "52% C 2p, 21% O 2p"], [15.0, 31.3, 5, "59% C 2p"], [15.2, 34.8, 2, "58% C 2p, 23% O 2p"], [16.1, 36.4, 3, "57% C 2p"], [16.2, 40.3, 1, "52% C 2p, 20% O 2p"], [16.4, 51.0, 2, "43% O 2p, 38% C 2p"], [16.6, 64.1, 2, "40% O 2p, 36% C 2p"], [17.4, 55.4, 1, "41% O 2p"], [17.6, 64.1, 1, "42% O 2p"], [17.9, 51.4, 2, "45% O 2p"], [19.2, 47.9, 4, "39% C 2p, 27% C 2s"], [22.5, 38.6, 4, "44% C 2s, 30% C 2p"], [23.9, 41.2, 4, "48% C 2s, 22% C 2p"], [24.6, 45.5, 4, "54% C 2s, 22% C 2p"], [31.4, 70.7, 8, "58% O 2s"], [67.0, 113.5, 3, "100% Co 3p", "DFT's"], [71.3, 115.3, 3, "100% Co 3p", "DFT's"], [105.2, 59.8, 1, "99% Co 3s", "DFT's"], [109.2, 60.4, 1, "99% Co 3s", "DFT's"], [280.4, 435.5, 20, "99% C 1s", "DFT's"], [522.8, 793.8, 8, "100% O 1s", "DFT's"]], "BEB_cross_section_Å²": {"10 eV": 0.501, "12 eV": 1.62, "15 eV": 4.34, "20 eV": 11.3, "30 eV": 22.0, "50 eV": 31.8, "70 eV": 34.6, "100 eV": 34.6, "200 eV": 28.9, "500 eV": 17.8, "1000 eV": 11.0}, "its_peak": {"eV": 84, "Å²": 34.9}, "BEB_rate_coefficient_for_Maxwellian_electrons_m³_per_s": {"kT = 2 eV": 9.1e-16, "kT = 3 eV": 6.7e-15, "kT = 5 eV": 4.2e-14, "kT = 10 eV": 2.2e-13}, "agreement": "Its first level, at 8.49 eV, is 2% above ωB97M-V's vertical ionisation energy. Its peak is 18% above that on Hartree–Fock's levels, and its rate at kT = 3 eV is 24% above theirs."}, "in_ωB97M-V": {"dipole_moment_D": 0.02, "mean_polarisability_Å³": 24.9}, "atoms_in_ωB97X-D3(BJ)_Å": "Co 0.000 0.000 0.000; C -3.708 1.883 0.766; C -2.579 1.223 0.010; O -1.587 0.867 0.725; C -2.693 1.053 -1.384; C -1.730 0.459 -2.223; C -2.009 0.353 -3.704; O -0.608 -0.014 -1.851; H -3.318 2.774 1.282; H -4.069 1.190 1.542; H -4.543 2.173 0.115; H -3.609 1.411 -1.855; H -1.963 -0.707 -3.999; H -1.213 0.878 -4.254; H -2.985 0.770 -3.984; C 1.814 -3.349 1.837; C 1.634 -1.953 1.289; O 0.493 -1.718 0.776; C 2.701 -1.037 1.380; C 2.687 0.294 0.919; C 3.920 1.148 1.093; O 1.706 0.874 0.349; H 1.642 -4.074 1.026; H 1.046 -3.532 2.604; H 2.810 -3.511 2.269; H 3.620 -1.390 1.849; H 4.741 0.613 1.588; H 4.253 1.498 0.104; H 3.655 2.040 1.682", "notes_on_the_results": {"doubts": ["In ωB97M-V, Co(acac)2⁺ at the neutral's structure is a mixture of spins (⟨S²⟩ is 2.89, against 2.00 for a pure triplet), and no energy is corrected for that."]}, "run_times": ["ωB97X-D3(BJ) relaxations of a neutral species, with its vibrations, and its single points in four functionals and with spin–orbit coupling, and its ions at that structure, its Hartree–Fock orbitals and its dipole in small fields, in PySCF (29 atoms): 5,016 s on 16 vCPUs (AMD EPYC).", "ωB97X-D3(BJ) single points of a neutral and its cation, with the neutral's Hartree–Fock orbitals and G0W0 levels, in PySCF (29 atoms): 1,171 s on 32 vCPUs (Intel Xeon)."]}